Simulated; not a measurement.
{"formula": "NbNiS2", "space_group": "P2_1/c", "property": "one free layer's structure and bands, and the energy to peel it off the crystal", "method": {"name": "r²SCAN+rVV10", "program": "dft", "known_error": "In our tests its exfoliation energies lay within the wide scatter of measurements for three crystals and 35% under the one measurement for a fourth, and of gapless layers only graphene has been compared, whose work function it put 0.3 eV too low."}, "notes": ["The layer's values leave out spin–orbit coupling.", "The shortest contact between the crystal's layers is S–S.", "The layer was relaxed with about 14 Å of vacuum between its images, keeping its symmetry, and wasn't tested for distortions or unstable vibrations. Its cell is converged to about 0.3% by its stress, with any steps made between relaxations in fixed cells.", "The space group and the ground state are the bulk crystal's, as are the sizes of the errors in the later notes, though their warnings about the method hold for the layer too."], "caution": "The crystal's structure or ground state is in some doubt; see the notes after the results.", "structure": {"free_layer": {"layer_group_in_its_standard_setting": "p2_1/b11", "cell": {"a": 5.915, "b": 7.618, "gamma": 90.0}, "columns": ["element", "x", "y", "height_Å"], "atoms": [["Ni", 0.1384, 0.0017, -0.907], ["Ni", 0.3616, 0.5017, -0.907], ["Ni", 0.6384, 0.4983, 0.907], ["Ni", 0.8616, 0.9983, 0.907], ["Nb", 0.5246, 0.1908, -0.216], ["Nb", 0.9754, 0.6908, -0.216], ["Nb", 0.0246, 0.3092, 0.216], ["Nb", 0.4754, 0.8092, 0.216], ["S", 0.2372, 0.2533, -1.946], ["S", 0.2628, 0.7533, -1.946], ["S", 0.7466, 0.4638, -1.248], ["S", 0.7534, 0.9638, -1.248], ["S", 0.2466, 0.0362, 1.248], ["S", 0.2534, 0.5362, 1.248], ["S", 0.7372, 0.2467, 1.946], ["S", 0.7628, 0.7467, 1.946]], "relaxed_in": "r²SCAN+rVV10"}, "bulk_crystal": {"cell": {"a": 7.308, "b": 5.907, "c": 7.641, "beta": 122.61}, "sites": [["Ni", "4e", 0.1499, 0.1372, 0.0787], ["Nb", "4e", 0.0341, 0.5241, 0.2084], ["S", "4e", 0.2007, 0.7464, 0.5687], ["S", "4e", 0.3156, 0.2365, 0.416]], "relaxed_in": "r²SCAN+rVV10", "starting_structure": "a calculated one from the Alexandria database"}}, "values": {"exfoliation_energy_meV_per_Å2": 24.1, "exfoliation_energy_meV_per_atom": 68, "layer_band_gap_eV": 0.0, "layer_work_function_eV": 5.23, "layer_magnetic_order": "none", "layer_thickness_between_outermost_nuclei_Å": 3.89, "layer_strain_when_freed_percent": {"least": -0.3, "greatest": 0.1}, "layer_spacing_in_the_crystal_Å": 6.16, "shortest_contact_between_layers_Å": 3.48}, "ground_state": {"method": "r²SCAN+rVV10", "program": "dft", "energy_above_hull_meV_per_atom": 167, "magnetic_order": "none"}, "notes_on_the_results": {"notes": ["The layer's bands touch or nearly do, so in this method any gap is under 0.05 eV.", "The remaining notes are on the crystal's structure and ground state.", "The ground state's bands, in r²SCAN+rVV10, touch or overlap only slightly, and that functional can close a real gap."]}, "run_times": {"this_property": ["r²SCAN+rVV10 single point, 13 runs (16 atoms): from 8 s (80 k-points, cell with vacuum) to 83 s (880 k-points) on 16 vCPUs, summing to 11 min.", "r²SCAN+rVV10 relaxation in a fixed cell, 4 runs (16 atoms, 80 k-points, cell with vacuum): from 21 s (5 steps) to 34 s (4 steps) on 16 vCPUs (Intel Xeon), summing to 1.8 min.", "r²SCAN+rVV10 single point with band energies, 4 runs (16 atoms, 80 k-points, cell with vacuum): from 19 s (bands at 15 k-points) to 71 s (bands at 76 k-points) on 16 vCPUs (Intel Xeon), summing to 2.9 min.", "Together these used 4.1 vCPU-hours."]}}